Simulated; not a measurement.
{"formula": "BaEr2NiO5", "space_group": "Immm", "property": "phonon spectrum", "method": {"name": "harmonic phonons by finite displacements in r²SCAN+U", "program": "Our DFT code for the forces and phonopy 4.13 for the interpolation, with our own scripts for the force constants and sums", "known_error": "In our tests of r²SCAN on magnetic insulators, mostly with a U, the highest optical frequency at Γ, without any longitudinal shift, was typically 1% from the measured one and at worst 35% (17 crystals), and the entropy, which lacks the spins' part, up to 22% too low (4)."}, "notes": ["The force constants are from frozen waves at 6 distinct wavevectors, on a superlattice that is at least 7 Å across.", "Its magnetic state has less symmetry than its space group, as has any distortion that comes with it, which can split modes, and where it makes two kinds of one named point, the softer is listed.", "The LO–TO splitting is from Born charges and ε∞ found by perturbation theory in our DFT code with PBEsol+U, on the crystal as relaxed in PBEsol+U, with a U of 6.2 eV on Ni, so the longitudinal modes and the highest frequency are less sure than the rest.", "The optical frequencies at Γ are without the shift of the longitudinal modes.", "On a superlattice under 10 Å across the displacements may be off by 5% or more, since it has few of the long waves on which they rest.", "The sums over the modes are given whether or not the crystal survives to each temperature, and leave out anharmonicity, thermal expansion and the spins' part.", "The sums also lack the part of the 4f electrons that are held in the core.", "An instability between the calculated wavevectors could be missed, as could a weak one to a uniform strain.", "The Debye temperature is that of a Debye spectrum with the same mean frequency, and can lie far from the usual one, which rests on the sound waves.", "The dispersion's lines are in the reciprocal axes of the conventional cell, and run from Γ up to the wave that doubles the primitive cell. A point with * is interpolated, which is least sure for the lowest branches, and can make a real mode imaginary. At ζ = 0 the longitudinal modes have their shift for that direction. On a superlattice under 10 Å across, a low mode with * can be off by half or more, as one was in our test of HfVGe. The moments make some equivalent directions unlike. Each line is only one of those, and its indices don't say which.", "Wavevectors q are in the reciprocal axes of the conventional cell.", "Our tests of these vibrations against measurement had no crystal with a partly filled 4f shell in the core.", "The remaining notes are on the crystal's structure and ground state.", "Er is calculated as trivalent, with its 4f electrons held in the core, so their moment and levels are left out. Its PAW file is pslibrary's, regenerated with an added f projector that was set by agreement with VASP.", "In our tests on oxides of divalent Mn or Ni, the gap in r²SCAN with a U was mostly too narrow, by up to 1.8 eV.", "r²SCAN+U can choose the wrong magnetic order, or give one to a crystal that really has none."], "values": {"has_imaginary_modes": false, "highest_frequency_cm-1": 822, "optical_frequencies_at_gamma_cm-1": [53, 100, 109, 112, 125, 167, 173, 176, 188, 201, 212, 244, 268, 306, 318, 324, 344, 394, 417, 435, 450, 550, 583, 796], "highest_longitudinal_frequency_at_gamma_cm-1": 822, "frequencies_at_zone_boundary_cm-1": {"q = (0, 0, 1)": [44, 72, 73, 78, 100, 109, 113, 141, 146, 182, 184, 191, 198, 211, 249, 250, 274, 340, 340, 383, 405, 462, 462, 499, 548, 620, 796], "q = (0, 1/2, 1/2)": [47, 74, 76, 86, 96, 104, 136, 143, 160, 173, 176, 201, 242, 251, 277, 292, 329, 330, 344, 347, 405, 414, 487, 502, 565, 577, 796], "q = (1/2, 0, 1/2)": [66, 83, 93, 108, 111, 113, 130, 132, 142, 155, 171, 198, 224, 234, 275, 292, 318, 337, 378, 393, 415, 421, 448, 453, 548, 554, 775], "q = (1/2, 1/2, 0)": [81, 93, 99, 101, 109, 129, 136, 143, 155, 163, 183, 211, 238, 247, 290, 312, 339, 350, 359, 401, 414, 417, 469, 474, 513, 540, 774]}, "dispersion_cm-1": {"(ζ, 0, 0)": {"ζ = 0": [0, 0, 0, 64, 100, 109, 112, 125, 167, 173, 188, 201, 212, 227, 244, 268, 318, 324, 344, 394, 417, 435, 450, 453, 550, 583, 822], "ζ = 1/2*": [74, 79, 94, 108, 116, 119, 123, 138, 146, 160, 167, 177, 220, 246, 258, 314, 317, 337, 373, 393, 415, 421, 446, 456, 543, 557, 775], "ζ = 1": [44, 72, 73, 78, 100, 109, 113, 141, 146, 182, 184, 191, 198, 211, 249, 250, 274, 340, 340, 383, 405, 462, 462, 499, 548, 620, 796]}, "(0, ζ, 0)": {"ζ = 0": [0, 0, 0, 53, 101, 109, 112, 148, 167, 173, 176, 189, 201, 212, 244, 306, 318, 324, 337, 344, 417, 435, 450, 542, 550, 583, 796], "ζ = 1/2*": [46, 74, 76, 90, 96, 99, 129, 147, 169, 169, 175, 198, 247, 254, 272, 286, 324, 335, 341, 347, 407, 419, 484, 503, 563, 578, 797], "ζ = 1": [44, 72, 73, 78, 100, 109, 113, 141, 146, 182, 184, 191, 198, 211, 249, 250, 274, 340, 340, 383, 405, 462, 462, 499, 548, 620, 796]}, "(0, 0, ζ)": {"ζ = 0": [0, 0, 0, 53, 100, 112, 117, 125, 167, 173, 176, 188, 201, 224, 244, 268, 306, 324, 344, 394, 400, 435, 450, 534, 550, 600, 796], "ζ = 1/2*": [38, 41, 61, 79, 95, 110, 111, 118, 166, 168, 182, 194, 207, 213, 247, 258, 289, 334, 342, 388, 402, 446, 457, 517, 548, 612, 796], "ζ = 1": [44, 72, 73, 78, 100, 109, 113, 141, 146, 182, 184, 191, 198, 211, 249, 250, 274, 340, 340, 383, 405, 462, 462, 499, 548, 620, 796]}}, "density_of_states": {"bin_width_cm-1": 50, "percent_of_modes": [1, 13, 16, 12, 8, 9, 9, 6, 8, 5, 5, 3, 0, 0, 0, 3, 0]}, "mean_frequency_cm-1": 282, "mean_frequency_by_element_cm-1": {"Ba": 98, "Er": 143, "Ni": 238, "O": 383}, "debye_temperature_of_the_mean_frequency_K": 541, "widest_gap_cm-1": 154, "branch_groups": [{"branches": 26, "range_cm-1": [0, 620], "kinetic_energy_percent": {"O": 54, "Er": 23, "Ba": 12, "Ni": 11}}, {"branches": 1, "range_cm-1": [774, 822], "kinetic_energy_percent": {"O": 90, "Ni": 10}}], "zero_point_energy_meV_per_atom": 52.4, "vibrational_free_energy_meV_per_atom": {"50 K": 52, "100 K": 50, "200 K": 37, "298 K": 15, "600 K": -90, "1000 K": -286}, "vibrational_entropy_J_per_K_mol_atoms": {"50 K": 2.1, "100 K": 7.3, "200 K": 17.2, "298 K": 24.9, "600 K": 40.7, "1000 K": 53.0}, "isochoric_heat_capacity_J_per_K_mol_atoms": {"50 K": 4.6, "100 K": 10.7, "200 K": 17.7, "298 K": 20.8, "600 K": 23.7, "1000 K": 24.5}, "isochoric_specific_heat_at_298_K_J_per_g_K": 0.307, "mean_on_site_force_constant_N_per_m": {"Ba": 91, "Er": 249, "Ni": 266, "O": 162}, "rms_displacement_along_one_axis_at_298_K_Å": {"Ba": 0.088, "Er": 0.061, "Ni": 0.071, "O": 0.086}, "rms_displacement_along_one_axis_at_0_K_Å": {"Ba": 0.038, "Er": 0.029, "Ni": 0.04, "O": 0.058}, "rms_displacement_by_axis_at_298_K_Å": {"Ba": {"a": 0.102, "b": 0.076, "c": 0.084}, "Er": {"a": 0.065, "b": 0.061, "c": 0.056}, "Ni": {"a": 0.049, "b": 0.086, "c": 0.074}, "O": {"a": 0.085, "b": 0.091, "c": 0.081}}}, "structure": {"cell": {"a": 3.748, "b": 5.708, "c": 11.239}, "sites": [["Ba", "2a", 0, 0, 0], ["Er", "4j", 0.5, 0, 0.297], ["Ni", "2c", 0.5, 0.5, 0], ["O", "2d", 0.5, 0, 0.5], ["O", "8l", 0, 0.2395, 0.3491]], "relaxed_in": "r²SCAN+U (U = 2.4 eV on Ni)", "starting_structure": "a measured one from the Crystallography Open Database"}, "ground_state": {"method": "r²SCAN+U", "program": "our DFT code", "energy_above_hull_meV_per_atom": 12, "magnetic_order_without_4f_moments": "antiferromagnetic"}, "notes_on_the_results": {"notes": ["The zone's boundary is listed only where a wave doubles the cell. The softest mode there has 98% of its kinetic energy on Ba, and moves the atoms mostly along a. Ba moves furthest.", "The forces are those of its calculated antiferromagnetic order at 0 K."]}, "run_times": {"this_property": ["Our DFT code, r²SCAN+U single point, 80 runs (spin-polarised): from 13 s (18 atoms, 64 k-points) to 58 s (36 atoms, 32 k-points) on 16 vCPUs, summing to 44 min.", "Our DFT code, PBEsol+U single point (18 atoms, 36 k-points, spin-polarised): 14 s on 4 vCPUs (AMD EPYC).", "Our DFT code, PBEsol+U single point (18 atoms, 180 k-points, spin-polarised): 22 s on 16 vCPUs (AMD EPYC).", "Our DFT code, PBEsol+U relaxation (18 atoms, 36 k-points, spin-polarised, 6 steps): 31 s on 16 vCPUs (AMD EPYC).", "Our DFT code, PBEsol+U single point with band energies, 2 runs (18 atoms, 180 k-points, spin-polarised): 19 s (bands at 20 k-points) and 26 s (bands at 89 k-points) on 16 vCPUs (AMD EPYC).", "Our DFT code, PBEsol+U DFPT permittivity and Born charges with their ground state (18 atoms, 4×4×4 k-mesh, 4×4×4 k-mesh for the field's response in a reduced basis, spin-polarised): 2.0 min on 16 vCPUs (AMD EPYC).", "phonopy, phonon spectrum and thermal properties from given force constants (9 atoms): 4 s on 4 vCPUs (AMD EPYC).", "phonopy, phonon density of states from given force constants (9 atoms): 3 s on 4 vCPUs (AMD EPYC).", "phonopy, phonon dispersion from given force constants (9 atoms): 2 s on 4 vCPUs (AMD EPYC).", "Together these used 13 vCPU-hours."]}}